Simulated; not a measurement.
{"material": "amorphous Ba₀.₇Si₀.₃O₁.₃ on GaN", "family": "amorphous insulators on GaN and silicon carbide", "design": {"channel": "GaN", "host": "Ba", "guest": "Si", "share": 0.3, "nitrogen": 0}, "what": "one periodic stack of amorphous Ba₀.₇Si₀.₃O₁.₃ and GaN(0001), with two interfaces", "formula": "Ba31Ga120H18N120O66Si13", "method": "Quenched from the melt with the learned potential PET-MAD, and partly relaxed in r²SCAN with the channel's inner planes held. The barriers use this stack's line-up, HSE06 edges for the channel, and dielectric-dependent PBE0 edges for the vibrating glass. The channel is two mirrored halves, whose backs are capped with hydrogen and face each other across a gap.", "check_against_measurements": {"summary": "Barriers for holes were compared with 18 photoemission values from three groups, mostly of simple oxides on GaN. A change of insulator within one group's values was 0.63 eV off, against 1.03 eV for predicting no change, but among the metal oxides alone it was hardly better than predicting no change. Barriers for electrons failed the same check (1.6 eV off, no better than no change), and oxynitrides, the interface's own dipole and the other properties are unchecked.", "properties": {"barrier for holes": {"bar": "missed, with an error in a change of 0.63 eV, where 0.5 was allowed and predicting no change gives 1.03", "least_change_taken_as_resolved": "0.65 eV"}}, "failed": {"barrier for electrons": "an error in a change of 1.63 eV, against a bar of 0.50 and 1.60 for predicting no change"}}, "known_limit": "Against 12 measured cases on GaN and SiC, ten of this method's conduction edges were within about 0.8 eV, as often high as low. MgO's was about 3 eV too low, and that of an oxide of Al and Ti 1.5 eV too high. So a change in the barrier for electrons between insulators was no better than predicting none.", "caveats": ["By our own rule, a cell is partly crystallised if its cations' strongest Bragg peak is over half a perfect crystal's. Glassy ones have 0.15 to 0.4 of it, and some lie between.", "The hybrid's gaps of these glasses can miss those of real films by about 2 eV either way. Silica's is 9.9 eV against a measured 8.9 (Afanas'ev and Stesmans, 2000), and MgO's barriers on GaN are 2.3 eV for holes and 0.1 for electrons, against a measured 1.2 and 2.8 (Supardan and colleagues, 2019)."], "quench_ps": 13.8, "partly_crystallised": false, "strongest_bragg_peak_of_the_cations": 0.217, "barriers_ev": {"electrons": 1.5, "holes": 0.827}, "r2scan_gap_at_one_k_point_ev": 1.873, "largest_force_left_ev_angstrom": 0.134, "structure_from_learned_potential": {"lattice_angstrom": [[9.567, 5.524, 0.0], [-9.567, 5.524, 0.0], [0.0, 0.0, 50.364]], "sites_fractional": [["Ga", 0.0056, 0.4998, 0.5597], ["Ga", 0.1931, 0.8328, 0.5556], ["Ga", 0.0021, 0.9945, 0.5608], ["Ga", 0.1647, 0.3305, 0.5604], ["Ga", 0.3578, 0.6824, 0.5567], ["Ga", 0.3356, 0.1717, 0.5555], ["Ga", 0.5023, 0.5034, 0.5571], ["Ga", 0.6528, 0.8284, 0.5578], ["Ga", 0.4977, 0.002, 0.5504], ["Ga", 0.6692, 0.3364, 0.5549], ["Ga", 0.8367, 0.6646, 0.5583], ["Ga", 0.8189, 0.1502, 0.5573], ["N", 0.1757, 0.659, 0.544], ["N", 0.3365, 0.0094, 0.5418], ["N", 0.1645, 0.1649, 0.5457], ["N", 0.3335, 0.5003, 0.5458], ["N", 0.5055, 0.8443, 0.5405], ["N", 0.5023, 0.3377, 0.5432], ["N", 0.6702, 0.6686, 0.545], ["N", 0.8326, 0.9884, 0.5455], ["N", 0.6655, 0.1694, 0.5428], ["N", 0.8395, 0.5004, 0.5447], ["N", 0.0131, 0.8313, 0.5469], ["N", 0.993, 0.3245, 0.5467], ["Ga", 0.1671, 0.6645, 0.5056], ["Ga", 0.3324, 0.0012, 0.5037], ["Ga", 0.1651, 0.1663, 0.5064], ["Ga", 0.3325, 0.4991, 0.5064], ["Ga", 0.5005, 0.8331, 0.5031], ["Ga", 0.5002, 0.3342, 0.505], ["Ga", 0.6674, 0.6669, 0.506], ["Ga", 0.8336, 0.9978, 0.5064], ["Ga", 0.6682, 0.1682, 0.5043], ["Ga", 0.8354, 0.501, 0.5059], ["Ga", 0.0016, 0.8336, 0.5069], ["Ga", 0.9995, 0.3326, 0.507], ["N", 0.0, 0.5, 0.4928], ["N", 0.1667, 0.8333, 0.4928], ["N", 0.0, 0.0, 0.4928], ["N", 0.1667, 0.3333, 0.4928], ["N", 0.3333, 0.6667, 0.4928], ["N", 0.3333, 0.1667, 0.4928], ["N", 0.5, 0.5, 0.4928], ["N", 0.6667, 0.8333, 0.4928], ["N", 0.5, 0.0, 0.4928], ["N", 0.6667, 0.3333, 0.4928], ["N", 0.8333, 0.6667, 0.4928], ["N", 0.8333, 0.1667, 0.4928], ["Ga", 0.0, 0.5, 0.454], ["Ga", 0.1667, 0.8333, 0.454], ["Ga", 0.0, 0.0, 0.454], ["Ga", 0.1667, 0.3333, 0.454], ["Ga", 0.3333, 0.6667, 0.454], ["Ga", 0.3333, 0.1667, 0.454], ["Ga", 0.5, 0.5, 0.454], ["Ga", 0.6667, 0.8333, 0.454], ["Ga", 0.5, 0.0, 0.454], ["Ga", 0.6667, 0.3333, 0.454], ["Ga", 0.8333, 0.6667, 0.454], ["Ga", 0.8333, 0.1667, 0.454], ["N", 0.1667, 0.6667, 0.4412], ["N", 0.3333, 1.0, 0.4412], ["N", 0.1667, 0.1667, 0.4412], ["N", 0.3333, 0.5, 0.4412], ["N", 0.5, 0.8333, 0.4412], ["N", 0.5, 0.3333, 0.4412], ["N", 0.6667, 0.6667, 0.4412], ["N", 0.8333, 1.0, 0.4412], ["N", 0.6667, 0.1667, 0.4412], ["N", 0.8333, 0.5, 0.4412], ["N", 0.0, 0.8333, 0.4412], ["N", 1.0, 0.3333, 0.4412], ["Ga", 0.1667, 0.6667, 0.4024], ["Ga", 0.3333, 1.0, 0.4024], ["Ga", 0.1667, 0.1667, 0.4024], ["Ga", 0.3333, 0.5, 0.4024], ["Ga", 0.5, 0.8333, 0.4024], ["Ga", 0.5, 0.3333, 0.4024], ["Ga", 0.6667, 0.6667, 0.4024], ["Ga", 0.8333, 1.0, 0.4024], ["Ga", 0.6667, 0.1667, 0.4024], ["Ga", 0.8333, 0.5, 0.4024], ["Ga", 0.0, 0.8333, 0.4024], ["Ga", 1.0, 0.3333, 0.4024], ["N", 0.0, 0.5, 0.3897], ["N", 0.1667, 0.8333, 0.3897], ["N", 0.0, 0.0, 0.3897], ["N", 0.1667, 0.3333, 0.3897], ["N", 0.3333, 0.6667, 0.3897], ["N", 0.3333, 0.1667, 0.3897], ["N", 0.5, 0.5, 0.3897], ["N", 0.6667, 0.8333, 0.3897], ["N", 0.5, 0.0, 0.3897], ["N", 0.6667, 0.3333, 0.3897], ["N", 0.8333, 0.6667, 0.3897], ["N", 0.8333, 0.1667, 0.3897], ["Ga", 0.0, 0.5, 0.3508], ["Ga", 0.1667, 0.8333, 0.3508], ["Ga", 0.0, 0.0, 0.3508], ["Ga", 0.1667, 0.3333, 0.3508], ["Ga", 0.3333, 0.6667, 0.3508], ["Ga", 0.3333, 0.1667, 0.3508], ["Ga", 0.5, 0.5, 0.3508], ["Ga", 0.6667, 0.8333, 0.3508], ["Ga", 0.5, 0.0, 0.3508], ["Ga", 0.6667, 0.3333, 0.3508], ["Ga", 0.8333, 0.6667, 0.3508], ["Ga", 0.8333, 0.1667, 0.3508], ["N", 0.1667, 0.6667, 0.3381], ["N", 0.3333, 1.0, 0.3381], ["N", 0.1667, 0.1667, 0.3381], ["N", 0.3333, 0.5, 0.3381], ["N", 0.5, 0.8333, 0.3381], ["N", 0.5, 0.3333, 0.3381], ["N", 0.6667, 0.6667, 0.3381], ["N", 0.8333, 1.0, 0.3381], ["N", 0.6667, 0.1667, 0.3381], ["N", 0.8333, 0.5, 0.3381], ["N", 0.0, 0.8333, 0.3381], ["N", 1.0, 0.3333, 0.3381], ["H", 0.3333, 1.0, 0.3179], ["H", 0.1667, 0.1667, 0.3179], ["H", 0.3333, 0.5, 0.3179], ["H", 0.5, 0.8333, 0.3179], ["H", 0.6667, 0.6667, 0.3179], ["H", 0.6667, 0.1667, 0.3179], ["H", 0.8333, 0.5, 0.3179], ["H", 0.0, 0.8333, 0.3179], ["H", 1.0, 0.3333, 0.3179], ["Ga", 0.0027, 0.5024, 0.0009], ["Ga", 0.1695, 0.8382, 0.9996], ["Ga", 0.0018, 0.0025, 0.0001], ["Ga", 0.1661, 0.3345, 0.0029], ["Ga", 0.3352, 0.6677, 0.0002], ["Ga", 0.3344, 0.1675, 0.9958], ["Ga", 0.5007, 0.5015, 0.0009], ["Ga", 0.6655, 0.8327, 0.001], ["Ga", 0.5047, 0.9999, 0.9967], ["Ga", 0.6666, 0.3332, 0.0067], ["Ga", 0.8363, 0.6722, 0.0003], ["Ga", 0.8363, 0.1719, 0.0011], ["N", 0.1689, 0.6704, 0.0121], ["N", 0.3385, 0.0037, 0.011], ["N", 0.1695, 0.1671, 0.0123], ["N", 0.3344, 0.5008, 0.0137], ["N", 0.5005, 0.8352, 0.0131], ["N", 0.4995, 0.334, 0.0124], ["N", 0.6691, 0.6671, 0.0133], ["N", 0.8332, 0.0019, 0.0121], ["N", 0.6677, 0.1672, 0.0131], ["N", 0.8344, 0.5028, 0.0124], ["N", 0.0025, 0.836, 0.0136], ["N", 0.9997, 0.3365, 0.0149], ["Ga", 0.1678, 0.668, 0.0513], ["Ga", 0.3347, 0.0011, 0.0502], ["Ga", 0.1675, 0.166, 0.0511], ["Ga", 0.3336, 0.5007, 0.052], ["Ga", 0.4999, 0.834, 0.0514], ["Ga", 0.4974, 0.3327, 0.0519], ["Ga", 0.6672, 0.6669, 0.0518], ["Ga", 0.8336, 0.9999, 0.0513], ["Ga", 0.6661, 0.1642, 0.0521], ["Ga", 0.8351, 0.502, 0.0522], ["Ga", 0.001, 0.8341, 0.0517], ["Ga", 0.9999, 0.3336, 0.0525], ["N", 0.0, 0.5, 0.0643], ["N", 0.1667, 0.8333, 0.0643], ["N", 0.0, 0.0, 0.0643], ["N", 0.1667, 0.3333, 0.0643], ["N", 0.3333, 0.6667, 0.0643], ["N", 0.3333, 0.1667, 0.0643], ["N", 0.5, 0.5, 0.0643], ["N", 0.6667, 0.8333, 0.0643], ["N", 0.5, 0.0, 0.0643], ["N", 0.6667, 0.3333, 0.0643], ["N", 0.8333, 0.6667, 0.0643], ["N", 0.8333, 0.1667, 0.0643], ["Ga", 0.0, 0.5, 0.1031], ["Ga", 0.1667, 0.8333, 0.1031], ["Ga", 0.0, 0.0, 0.1031], ["Ga", 0.1667, 0.3333, 0.1031], ["Ga", 0.3333, 0.6667, 0.1031], ["Ga", 0.3333, 0.1667, 0.1031], ["Ga", 0.5, 0.5, 0.1031], ["Ga", 0.6667, 0.8333, 0.1031], ["Ga", 0.5, 0.0, 0.1031], ["Ga", 0.6667, 0.3333, 0.1031], ["Ga", 0.8333, 0.6667, 0.1031], ["Ga", 0.8333, 0.1667, 0.1031], ["N", 0.1667, 0.6667, 0.1158], ["N", 0.3333, 1.0, 0.1158], ["N", 0.1667, 0.1667, 0.1158], ["N", 0.3333, 0.5, 0.1158], ["N", 0.5, 0.8333, 0.1158], ["N", 0.5, 0.3333, 0.1158], ["N", 0.6667, 0.6667, 0.1158], ["N", 0.8333, 1.0, 0.1158], ["N", 0.6667, 0.1667, 0.1158], ["N", 0.8333, 0.5, 0.1158], ["N", 0.0, 0.8333, 0.1158], ["N", 1.0, 0.3333, 0.1158], ["Ga", 0.1667, 0.6667, 0.1547], ["Ga", 0.3333, 1.0, 0.1547], ["Ga", 0.1667, 0.1667, 0.1547], ["Ga", 0.3333, 0.5, 0.1547], ["Ga", 0.5, 0.8333, 0.1547], ["Ga", 0.5, 0.3333, 0.1547], ["Ga", 0.6667, 0.6667, 0.1547], ["Ga", 0.8333, 1.0, 0.1547], ["Ga", 0.6667, 0.1667, 0.1547], ["Ga", 0.8333, 0.5, 0.1547], ["Ga", 0.0, 0.8333, 0.1547], ["Ga", 1.0, 0.3333, 0.1547], ["N", 0.0, 0.5, 0.1674], ["N", 0.1667, 0.8333, 0.1674], ["N", 0.0, 0.0, 0.1674], ["N", 0.1667, 0.3333, 0.1674], ["N", 0.3333, 0.6667, 0.1674], ["N", 0.3333, 0.1667, 0.1674], ["N", 0.5, 0.5, 0.1674], ["N", 0.6667, 0.8333, 0.1674], ["N", 0.5, 0.0, 0.1674], ["N", 0.6667, 0.3333, 0.1674], ["N", 0.8333, 0.6667, 0.1674], ["N", 0.8333, 0.1667, 0.1674], ["Ga", 0.0, 0.5, 0.2063], ["Ga", 0.1667, 0.8333, 0.2063], ["Ga", 0.0, 0.0, 0.2063], ["Ga", 0.1667, 0.3333, 0.2063], ["Ga", 0.3333, 0.6667, 0.2063], ["Ga", 0.3333, 0.1667, 0.2063], ["Ga", 0.5, 0.5, 0.2063], ["Ga", 0.6667, 0.8333, 0.2063], ["Ga", 0.5, 0.0, 0.2063], ["Ga", 0.6667, 0.3333, 0.2063], ["Ga", 0.8333, 0.6667, 0.2063], ["Ga", 0.8333, 0.1667, 0.2063], ["N", 0.1667, 0.6667, 0.219], ["N", 0.3333, 1.0, 0.219], ["N", 0.1667, 0.1667, 0.219], ["N", 0.3333, 0.5, 0.219], ["N", 0.5, 0.8333, 0.219], ["N", 0.5, 0.3333, 0.219], ["N", 0.6667, 0.6667, 0.219], ["N", 0.8333, 1.0, 0.219], ["N", 0.6667, 0.1667, 0.219], ["N", 0.8333, 0.5, 0.219], ["N", 0.0, 0.8333, 0.219], ["N", 1.0, 0.3333, 0.219], ["H", 0.3333, 1.0, 0.2392], ["H", 0.1667, 0.1667, 0.2392], ["H", 0.3333, 0.5, 0.2392], ["H", 0.5, 0.8333, 0.2392], ["H", 0.6667, 0.6667, 0.2392], ["H", 0.6667, 0.1667, 0.2392], ["H", 0.8333, 0.5, 0.2392], ["H", 0.0, 0.8333, 0.2392], ["H", 1.0, 0.3333, 0.2392], ["O", 0.5009, 0.5231, 0.9645], ["O", 0.619, 0.0566, 0.8935], ["Si", 0.288, 0.8382, 0.8563], ["Ba", 0.2485, 0.4775, 0.8191], ["Ba", 0.2566, 0.5717, 0.6153], ["Ba", 0.1899, 0.7755, 0.6834], ["O", 0.1676, 0.3679, 0.7216], ["O", 0.758, 0.2105, 0.6489], ["Ba", 0.7746, 0.6077, 0.8453], ["Ba", 0.8657, 0.5185, 0.7356], ["Ba", 0.5268, 0.0445, 0.6184], ["O", 0.9571, 0.3239, 0.7534], ["O", 0.6429, 0.7999, 0.9646], ["O", 0.4032, 0.2428, 0.7184], ["O", 0.5075, 0.4716, 0.5938], ["Si", 0.6155, 0.0471, 0.8619], ["O", 0.2632, 0.6923, 0.8442], ["O", 0.322, 0.9875, 0.6553], ["O", 0.691, 0.1898, 0.8451], ["Ba", 0.5684, 0.2395, 0.6821], ["Ba", 0.0634, 0.0935, 0.8021], ["O", 0.8614, 0.2056, 0.9649], ["O", 0.6429, 0.3206, 0.5919], ["Ba", 0.8155, 0.3175, 0.8006], ["Ba", 0.6411, 0.8741, 0.799], ["Ba", 0.2295, 0.1426, 0.6365], ["O", 0.5141, 0.3274, 0.6352], ["O", 0.0227, 0.3487, 0.9228], ["O", 0.7116, 0.606, 0.7517], ["O", 0.8816, 0.0945, 0.7235], ["O", 0.9035, 0.0547, 0.8839], ["O", 0.2605, 0.0434, 0.7832], ["Ba", 0.9523, 0.3163, 0.8726], ["Ba", 0.756, 0.0067, 0.9309], ["Ba", 0.2921, 0.3448, 0.9302], ["O", 0.0038, 0.9872, 0.5977], ["O", 0.7394, 0.2342, 0.7226], ["O", 0.2963, 0.8056, 0.7303], ["Ba", 0.9672, 0.3138, 0.6838], ["Ba", 0.4348, 0.1625, 0.8231], ["O", 0.3586, 0.6625, 0.964], ["O", 0.267, 0.8398, 0.8881], ["O", 0.886, 0.6332, 0.7909], ["O", 0.798, 0.4972, 0.685], ["O", 0.8495, 0.8531, 0.7748], ["Si", 0.5089, 0.3316, 0.6031], ["Si", 0.3493, 0.3389, 0.8664], ["O", 0.2628, 0.417, 0.8761], ["O", 0.3007, 0.8491, 0.5863], ["Ba", 0.4051, 0.0436, 0.9282], ["O", 0.9903, 0.9745, 0.9636], ["O", 0.8824, 0.5442, 0.8863], ["O", 0.9006, 0.9159, 0.8397], ["Si", 0.8279, 0.6585, 0.6801], ["Si", 0.8113, 0.9261, 0.8641], ["O", 0.1463, 0.8435, 0.9629], ["Ba", 0.8273, 0.4519, 0.6291], ["O", 0.4409, 0.6639, 0.7322], ["O", 0.0011, 0.4831, 0.9645], ["O", 0.4563, 0.955, 0.8496], ["Si", 0.3402, 0.7092, 0.7476], ["Si", 0.4992, 0.6645, 0.9538], ["Si", 0.1309, 0.3951, 0.751], ["O", 0.2028, 0.8994, 0.8402], ["Ba", 0.1353, 0.1126, 0.7138], ["O", 0.9144, 0.7121, 0.652], ["O", 0.2056, 0.5666, 0.6647], ["O", 0.9277, 0.7545, 0.7048], ["Ba", 0.4652, 0.0775, 0.7507], ["Si", 0.0037, 0.3435, 0.9543], ["Si", 0.819, 0.173, 0.7409], ["O", 0.1358, 0.3363, 0.9672], ["O", 0.1158, 0.2114, 0.6699], ["O", 0.1934, 0.3367, 0.773], ["Ba", 0.1642, 0.7947, 0.7928], ["O", 0.6467, 0.64, 0.801], ["O", 0.1836, 0.5631, 0.7555], ["O", 0.7332, 0.0729, 0.5894], ["O", 0.5825, 0.2819, 0.7827], ["O", 0.5028, 0.6531, 0.9222], ["O", 0.3728, 0.1865, 0.5923], ["O", 0.5088, 0.7307, 0.5855], ["O", 0.8276, 0.6546, 0.5945], ["Ba", 0.6839, 0.7083, 0.6211], ["O", 0.9956, 0.8282, 0.9213], ["O", 0.8667, 0.6931, 0.964], ["O", 0.0118, 0.3116, 0.8239], ["O", 0.4006, 0.7836, 0.7763], ["Ba", 0.461, 0.3998, 0.7616], ["O", 0.3497, 0.19, 0.9605], ["Ba", 0.7299, 0.8143, 0.7243], ["Ba", 0.7332, 0.6, 0.9162], ["Ba", 0.9369, 0.164, 0.6193], ["Si", 0.0023, 0.8414, 0.953], ["O", 0.7277, 0.088, 0.7665], ["Ba", 0.1084, 0.9842, 0.8793], ["Si", 0.7771, 0.6843, 0.7804], ["O", 0.6794, 0.9436, 0.8518], ["O", 0.7375, 0.7759, 0.8795], ["O", 0.3336, 0.2215, 0.8884], ["O", 0.0262, 0.5258, 0.5959], ["O", 0.5421, 0.0128, 0.9619], ["O", 0.682, 0.6644, 0.6782], ["Ba", 0.087, 0.6327, 0.9177], ["Ba", 0.0734, 0.8057, 0.6121], ["O", 0.1643, 0.3319, 0.5967], ["Ba", 0.4634, 0.6784, 0.8756], ["Ba", 0.3675, 0.5005, 0.6896], ["O", 0.2809, 0.2608, 0.8378], ["O", 0.5133, 0.4632, 0.8628]]}, "structure_after_r2scan": {"lattice_angstrom": [[9.567, 5.524, 0.0], [-9.567, 5.524, 0.0], [0.0, 0.0, 50.364]], "sites_fractional": [["Ga", 0.0077, 0.502, 0.5594], ["Ga", 0.1926, 0.837, 0.5527], ["Ga", 0.0008, 0.9947, 0.5608], ["Ga", 0.1628, 0.3299, 0.56], ["Ga", 0.3583, 0.6868, 0.5567], ["Ga", 0.3349, 0.1732, 0.5554], ["Ga", 0.5025, 0.5045, 0.5578], ["Ga", 0.6532, 0.8274, 0.5572], ["Ga", 0.4847, 0.9911, 0.5544], ["Ga", 0.6667, 0.3331, 0.5553], ["Ga", 0.8371, 0.6627, 0.5582], ["Ga", 0.8177, 0.1521, 0.558], ["N", 0.1758, 0.662, 0.5437], ["N", 0.3356, 0.0137, 0.5408], ["N", 0.1633, 0.1653, 0.5456], ["N", 0.3333, 0.5022, 0.5463], ["N", 0.507, 0.8445, 0.5402], ["N", 0.5021, 0.3393, 0.5435], ["N", 0.6711, 0.6675, 0.545], ["N", 0.832, 0.9903, 0.5458], ["N", 0.6575, 0.1622, 0.5442], ["N", 0.8383, 0.4976, 0.5448], ["N", 0.0117, 0.8315, 0.5465], ["N", 0.9926, 0.3259, 0.5465], ["Ga", 0.1672, 0.6643, 0.5052], ["Ga", 0.3342, 0.0025, 0.5034], ["Ga", 0.1652, 0.1662, 0.5065], ["Ga", 0.3327, 0.4996, 0.5067], ["Ga", 0.5008, 0.8342, 0.5033], ["Ga", 0.5003, 0.3344, 0.5052], ["Ga", 0.6673, 0.6667, 0.5061], ["Ga", 0.8333, 0.9982, 0.5066], ["Ga", 0.6657, 0.1659, 0.5055], ["Ga", 0.8348, 0.5002, 0.506], ["Ga", 0.001, 0.8338, 0.5066], ["Ga", 0.999, 0.3323, 0.507], ["N", 0.0, 0.5, 0.4928], ["N", 0.1667, 0.8333, 0.4928], ["N", 0.0, 0.0, 0.4928], ["N", 0.1667, 0.3333, 0.4928], ["N", 0.3333, 0.6667, 0.4928], ["N", 0.3333, 0.1667, 0.4928], ["N", 0.5, 0.5, 0.4928], ["N", 0.6667, 0.8333, 0.4928], ["N", 0.5, 0.0, 0.4928], ["N", 0.6667, 0.3333, 0.4928], ["N", 0.8333, 0.6667, 0.4928], ["N", 0.8333, 0.1667, 0.4928], ["Ga", 0.0, 0.5, 0.454], ["Ga", 0.1667, 0.8333, 0.454], ["Ga", 0.0, 0.0, 0.454], ["Ga", 0.1667, 0.3333, 0.454], ["Ga", 0.3333, 0.6667, 0.454], ["Ga", 0.3333, 0.1667, 0.454], ["Ga", 0.5, 0.5, 0.454], ["Ga", 0.6667, 0.8333, 0.454], ["Ga", 0.5, 0.0, 0.454], ["Ga", 0.6667, 0.3333, 0.454], ["Ga", 0.8333, 0.6667, 0.454], ["Ga", 0.8333, 0.1667, 0.454], ["N", 0.1667, 0.6667, 0.4412], ["N", 0.3333, 1.0, 0.4412], ["N", 0.1667, 0.1667, 0.4412], ["N", 0.3333, 0.5, 0.4412], ["N", 0.5, 0.8333, 0.4412], ["N", 0.5, 0.3333, 0.4412], ["N", 0.6667, 0.6667, 0.4412], ["N", 0.8333, 1.0, 0.4412], ["N", 0.6667, 0.1667, 0.4412], ["N", 0.8333, 0.5, 0.4412], ["N", 0.0, 0.8333, 0.4412], ["N", 1.0, 0.3333, 0.4412], ["Ga", 0.1667, 0.6667, 0.4024], ["Ga", 0.3333, 1.0, 0.4024], ["Ga", 0.1667, 0.1667, 0.4024], ["Ga", 0.3333, 0.5, 0.4024], ["Ga", 0.5, 0.8333, 0.4024], ["Ga", 0.5, 0.3333, 0.4024], ["Ga", 0.6667, 0.6667, 0.4024], ["Ga", 0.8333, 1.0, 0.4024], ["Ga", 0.6667, 0.1667, 0.4024], ["Ga", 0.8333, 0.5, 0.4024], ["Ga", 0.0, 0.8333, 0.4024], ["Ga", 1.0, 0.3333, 0.4024], ["N", 0.0, 0.5, 0.3897], ["N", 0.1667, 0.8333, 0.3897], ["N", 0.0, 0.0, 0.3897], ["N", 0.1667, 0.3333, 0.3897], ["N", 0.3333, 0.6667, 0.3897], ["N", 0.3333, 0.1667, 0.3897], ["N", 0.5, 0.5, 0.3897], ["N", 0.6667, 0.8333, 0.3897], ["N", 0.5, 0.0, 0.3897], ["N", 0.6667, 0.3333, 0.3897], ["N", 0.8333, 0.6667, 0.3897], ["N", 0.8333, 0.1667, 0.3897], ["Ga", 0.0, 0.5, 0.3508], ["Ga", 0.1667, 0.8333, 0.3508], ["Ga", 0.0, 0.0, 0.3508], ["Ga", 0.1667, 0.3333, 0.3508], ["Ga", 0.3333, 0.6667, 0.3508], ["Ga", 0.3333, 0.1667, 0.3508], ["Ga", 0.5, 0.5, 0.3508], ["Ga", 0.6667, 0.8333, 0.3508], ["Ga", 0.5, 0.0, 0.3508], ["Ga", 0.6667, 0.3333, 0.3508], ["Ga", 0.8333, 0.6667, 0.3508], ["Ga", 0.8333, 0.1667, 0.3508], ["N", 0.1667, 0.6667, 0.3381], ["N", 0.3333, 1.0, 0.3381], ["N", 0.1667, 0.1667, 0.3381], ["N", 0.3333, 0.5, 0.3381], ["N", 0.5, 0.8333, 0.3381], ["N", 0.5, 0.3333, 0.3381], ["N", 0.6667, 0.6667, 0.3381], ["N", 0.8333, 1.0, 0.3381], ["N", 0.6667, 0.1667, 0.3381], ["N", 0.8333, 0.5, 0.3381], ["N", 0.0, 0.8333, 0.3381], ["N", 1.0, 0.3333, 0.3381], ["H", 0.3333, 1.0, 0.3179], ["H", 0.1667, 0.1667, 0.3179], ["H", 0.3333, 0.5, 0.3179], ["H", 0.5, 0.8333, 0.3179], ["H", 0.6667, 0.6667, 0.3179], ["H", 0.6667, 0.1667, 0.3179], ["H", 0.8333, 0.5, 0.3179], ["H", 0.0, 0.8333, 0.3179], ["H", 1.0, 0.3333, 0.3179], ["Ga", 0.0003, 0.5006, 0.0006], ["Ga", 0.1667, 0.8367, 0.9994], ["Ga", 0.9996, 0.001, 0.9999], ["Ga", 0.1635, 0.3335, 0.0023], ["Ga", 0.3329, 0.6668, 0.0003], ["Ga", 0.3323, 0.1663, 0.9956], ["Ga", 0.4985, 0.5004, 0.0007], ["Ga", 0.6629, 0.8309, 0.0003], ["Ga", 0.5017, 0.9989, 0.9964], ["Ga", 0.6651, 0.3321, 0.0065], ["Ga", 0.8342, 0.6707, 0.0004], ["Ga", 0.8339, 0.1698, 0.0013], ["N", 0.1663, 0.6689, 0.012], ["N", 0.3358, 0.0022, 0.011], ["N", 0.1673, 0.1664, 0.0121], ["N", 0.332, 0.4994, 0.0136], ["N", 0.4991, 0.8344, 0.0129], ["N", 0.4979, 0.333, 0.0123], ["N", 0.6671, 0.6663, 0.0131], ["N", 0.8308, 0.9996, 0.012], ["N", 0.6653, 0.1657, 0.013], ["N", 0.8329, 0.5019, 0.0125], ["N", 0.0006, 0.835, 0.0136], ["N", 0.9978, 0.3352, 0.0148], ["Ga", 0.1674, 0.6679, 0.0511], ["Ga", 0.3343, 0.0008, 0.05], ["Ga", 0.1672, 0.166, 0.0509], ["Ga", 0.333, 0.5004, 0.0519], ["Ga", 0.4998, 0.8341, 0.0512], ["Ga", 0.4971, 0.3327, 0.0517], ["Ga", 0.667, 0.667, 0.0516], ["Ga", 0.8332, 0.9994, 0.0512], ["Ga", 0.6658, 0.164, 0.052], ["Ga", 0.8349, 0.502, 0.0521], ["Ga", 0.0008, 0.8341, 0.0517], ["Ga", 0.9999, 0.3336, 0.0524], ["N", 0.0, 0.5, 0.0643], ["N", 0.1667, 0.8333, 0.0643], ["N", 0.0, 0.0, 0.0643], ["N", 0.1667, 0.3333, 0.0643], ["N", 0.3333, 0.6667, 0.0643], ["N", 0.3333, 0.1667, 0.0643], ["N", 0.5, 0.5, 0.0643], ["N", 0.6667, 0.8333, 0.0643], ["N", 0.5, 0.0, 0.0643], ["N", 0.6667, 0.3333, 0.0643], ["N", 0.8333, 0.6667, 0.0643], ["N", 0.8333, 0.1667, 0.0643], ["Ga", 0.0, 0.5, 0.1031], ["Ga", 0.1667, 0.8333, 0.1031], ["Ga", 0.0, 0.0, 0.1031], ["Ga", 0.1667, 0.3333, 0.1031], ["Ga", 0.3333, 0.6667, 0.1031], ["Ga", 0.3333, 0.1667, 0.1031], ["Ga", 0.5, 0.5, 0.1031], ["Ga", 0.6667, 0.8333, 0.1031], ["Ga", 0.5, 0.0, 0.1031], ["Ga", 0.6667, 0.3333, 0.1031], ["Ga", 0.8333, 0.6667, 0.1031], ["Ga", 0.8333, 0.1667, 0.1031], ["N", 0.1667, 0.6667, 0.1158], ["N", 0.3333, 1.0, 0.1158], ["N", 0.1667, 0.1667, 0.1158], ["N", 0.3333, 0.5, 0.1158], ["N", 0.5, 0.8333, 0.1158], ["N", 0.5, 0.3333, 0.1158], ["N", 0.6667, 0.6667, 0.1158], ["N", 0.8333, 1.0, 0.1158], ["N", 0.6667, 0.1667, 0.1158], ["N", 0.8333, 0.5, 0.1158], ["N", 0.0, 0.8333, 0.1158], ["N", 1.0, 0.3333, 0.1158], ["Ga", 0.1667, 0.6667, 0.1547], ["Ga", 0.3333, 1.0, 0.1547], ["Ga", 0.1667, 0.1667, 0.1547], ["Ga", 0.3333, 0.5, 0.1547], ["Ga", 0.5, 0.8333, 0.1547], ["Ga", 0.5, 0.3333, 0.1547], ["Ga", 0.6667, 0.6667, 0.1547], ["Ga", 0.8333, 1.0, 0.1547], ["Ga", 0.6667, 0.1667, 0.1547], ["Ga", 0.8333, 0.5, 0.1547], ["Ga", 0.0, 0.8333, 0.1547], ["Ga", 1.0, 0.3333, 0.1547], ["N", 0.0, 0.5, 0.1674], ["N", 0.1667, 0.8333, 0.1674], ["N", 0.0, 0.0, 0.1674], ["N", 0.1667, 0.3333, 0.1674], ["N", 0.3333, 0.6667, 0.1674], ["N", 0.3333, 0.1667, 0.1674], ["N", 0.5, 0.5, 0.1674], ["N", 0.6667, 0.8333, 0.1674], ["N", 0.5, 0.0, 0.1674], ["N", 0.6667, 0.3333, 0.1674], ["N", 0.8333, 0.6667, 0.1674], ["N", 0.8333, 0.1667, 0.1674], ["Ga", 0.0, 0.5, 0.2063], ["Ga", 0.1667, 0.8333, 0.2063], ["Ga", 0.0, 0.0, 0.2063], ["Ga", 0.1667, 0.3333, 0.2063], ["Ga", 0.3333, 0.6667, 0.2063], ["Ga", 0.3333, 0.1667, 0.2063], ["Ga", 0.5, 0.5, 0.2063], ["Ga", 0.6667, 0.8333, 0.2063], ["Ga", 0.5, 0.0, 0.2063], ["Ga", 0.6667, 0.3333, 0.2063], ["Ga", 0.8333, 0.6667, 0.2063], ["Ga", 0.8333, 0.1667, 0.2063], ["N", 0.1667, 0.6667, 0.219], ["N", 0.3333, 1.0, 0.219], ["N", 0.1667, 0.1667, 0.219], ["N", 0.3333, 0.5, 0.219], ["N", 0.5, 0.8333, 0.219], ["N", 0.5, 0.3333, 0.219], ["N", 0.6667, 0.6667, 0.219], ["N", 0.8333, 1.0, 0.219], ["N", 0.6667, 0.1667, 0.219], ["N", 0.8333, 0.5, 0.219], ["N", 0.0, 0.8333, 0.219], ["N", 1.0, 0.3333, 0.219], ["H", 0.3333, 1.0, 0.2392], ["H", 0.1667, 0.1667, 0.2392], ["H", 0.3333, 0.5, 0.2392], ["H", 0.5, 0.8333, 0.2392], ["H", 0.6667, 0.6667, 0.2392], ["H", 0.6667, 0.1667, 0.2392], ["H", 0.8333, 0.5, 0.2392], ["H", 0.0, 0.8333, 0.2392], ["H", 1.0, 0.3333, 0.2392], ["O", 0.4946, 0.5197, 0.9644], ["O", 0.5927, 0.0446, 0.893], ["Si", 0.2635, 0.8214, 0.8555], ["Ba", 0.2296, 0.4592, 0.818], ["Ba", 0.2704, 0.5634, 0.615], ["Ba", 0.1817, 0.762, 0.6811], ["O", 0.1645, 0.3734, 0.7221], ["O", 0.7593, 0.2157, 0.6502], ["Ba", 0.7451, 0.5905, 0.8441], ["Ba", 0.9008, 0.5507, 0.7347], ["Ba", 0.5393, 0.0564, 0.6209], ["O", 0.9555, 0.3281, 0.7542], ["O", 0.6358, 0.796, 0.9639], ["O", 0.3981, 0.2453, 0.7174], ["O", 0.5062, 0.4716, 0.5949], ["Si", 0.5892, 0.0334, 0.8613], ["O", 0.245, 0.6816, 0.8413], ["O", 0.3017, 0.9559, 0.649], ["O", 0.6686, 0.175, 0.8443], ["Ba", 0.5908, 0.2741, 0.685], ["Ba", 0.0459, 0.0685, 0.8004], ["O", 0.8545, 0.199, 0.9651], ["O", 0.6413, 0.3216, 0.5925], ["Ba", 0.7966, 0.3166, 0.7996], ["Ba", 0.6359, 0.8707, 0.7981], ["Ba", 0.2292, 0.1338, 0.6381], ["O", 0.5082, 0.3185, 0.6359], ["O", 0.0061, 0.3388, 0.9224], ["O", 0.7122, 0.5996, 0.7486], ["O", 0.8745, 0.0985, 0.7237], ["O", 0.8758, 0.0362, 0.8826], ["O", 0.2425, 0.0198, 0.783], ["Ba", 0.9305, 0.2971, 0.8714], ["Ba", 0.7356, 0.0058, 0.9301], ["Ba", 0.2838, 0.3376, 0.9298], ["O", 0.9997, 0.9805, 0.5976], ["O", 0.7417, 0.2484, 0.7235], ["O", 0.2534, 0.7696, 0.7305], ["Ba", 0.9669, 0.3127, 0.6845], ["Ba", 0.4104, 0.1508, 0.8239], ["O", 0.3519, 0.66, 0.9642], ["O", 0.2459, 0.8136, 0.8874], ["O", 0.875, 0.6248, 0.7893], ["O", 0.8238, 0.517, 0.6846], ["O", 0.8374, 0.8439, 0.7727], ["Si", 0.5057, 0.3297, 0.6038], ["Si", 0.3177, 0.3204, 0.8656], ["O", 0.2352, 0.4004, 0.8763], ["O", 0.3375, 0.8671, 0.5814], ["Ba", 0.3813, 0.0255, 0.9277], ["O", 0.9863, 0.9715, 0.9636], ["O", 0.8545, 0.538, 0.8859], ["O", 0.8652, 0.8985, 0.8376], ["Si", 0.8418, 0.6734, 0.6785], ["Si", 0.7809, 0.9075, 0.863], ["O", 0.141, 0.8403, 0.9627], ["Ba", 0.8376, 0.4565, 0.6277], ["O", 0.4352, 0.6666, 0.7304], ["O", 0.9919, 0.4768, 0.9643], ["O", 0.4296, 0.9447, 0.8491], ["Si", 0.3319, 0.7027, 0.7473], ["Si", 0.4904, 0.6595, 0.9536], ["Si", 0.1269, 0.3865, 0.7522], ["O", 0.1735, 0.8806, 0.8406], ["Ba", 0.1293, 0.1097, 0.7165], ["O", 0.9287, 0.7241, 0.6505], ["O", 0.2001, 0.5532, 0.663], ["O", 0.9361, 0.7749, 0.7031], ["Ba", 0.4511, 0.0661, 0.7519], ["Si", 0.9948, 0.3374, 0.954], ["Si", 0.8153, 0.1796, 0.7414], ["O", 0.1296, 0.3339, 0.9667], ["O", 0.1204, 0.2104, 0.6717], ["O", 0.1773, 0.3063, 0.7719], ["Ba", 0.1541, 0.7731, 0.7937], ["O", 0.6309, 0.6262, 0.7973], ["O", 0.1977, 0.5529, 0.7613], ["O", 0.7487, 0.0915, 0.5915], ["O", 0.5564, 0.267, 0.7841], ["O", 0.4886, 0.6443, 0.922], ["O", 0.3694, 0.1862, 0.5924], ["O", 0.5186, 0.7338, 0.5857], ["O", 0.8352, 0.6513, 0.5943], ["Ba", 0.7024, 0.7221, 0.6201], ["O", 0.988, 0.8247, 0.9211], ["O", 0.8619, 0.6898, 0.964], ["O", 0.9918, 0.312, 0.8233], ["O", 0.4054, 0.8016, 0.7731], ["Ba", 0.4592, 0.4, 0.7613], ["O", 0.3451, 0.1863, 0.9602], ["Ba", 0.7238, 0.8138, 0.7228], ["Ba", 0.7183, 0.6014, 0.9169], ["Ba", 0.9435, 0.1605, 0.621], ["Si", 0.9966, 0.8378, 0.9528], ["O", 0.721, 0.092, 0.7666], ["Ba", 0.0833, 0.9738, 0.8778], ["Si", 0.7669, 0.6751, 0.778], ["O", 0.6471, 0.9243, 0.8518], ["O", 0.7098, 0.7574, 0.8782], ["O", 0.3125, 0.209, 0.888], ["O", 0.0432, 0.5395, 0.5952], ["O", 0.5321, 0.0108, 0.9614], ["O", 0.6912, 0.6686, 0.6757], ["Ba", 0.0582, 0.6168, 0.9163], ["Ba", 0.0923, 0.8081, 0.6104], ["O", 0.1598, 0.3256, 0.5963], ["Ba", 0.4349, 0.6633, 0.8753], ["Ba", 0.3594, 0.486, 0.6892], ["O", 0.2381, 0.2312, 0.8386], ["O", 0.4775, 0.444, 0.8584]]}, "definitions": "The barrier for holes is the channel's valence edge less the insulator's, and that for electrons is the insulator's conduction edge less the channel's. By our own rule, the glass's valence edge passes over one filled level for every 20 anions, which in oxides usually puts it 0.2 to 0.7 eV under the highest, and with nitrogen can put it further. Its conduction edge passes over up to as many empty levels that are spread over fewer than ten atoms.", "run_times": ["r²SCAN and HSE06 on the channel's crystal (4 atoms): 11 s on 16 vCPUs (Intel Xeon).", "melt, quench and vibrations of the glass with PET-MAD, 6 runs (99 atoms): 3,023 to 3,166 s each on 4 vCPUs (AMD EPYC).", "r²SCAN relaxation of the glass in the DFT code, 6 runs (99 atoms): 298 to 809 s each on 16 vCPUs (AMD EPYC, Intel Xeon).", "levels of the glass in the DFT code, once with HSE06 and twice with dielectric-dependent PBE0, 6 runs (99 atoms): 233 to 550 s each on 16 vCPUs (AMD EPYC, Intel Xeon).", "melt and quench of the insulator on the channel with PET-MAD, 10 runs (278 atoms): 773 to 8,882 s each on 16 vCPUs (AMD EPYC, Intel Xeon).", "r²SCAN relaxation of the stack in the DFT code, 10 runs (368 atoms): 432 to 838 s each on 16 vCPUs (AMD EPYC)."]}